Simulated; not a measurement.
{"formula": "Ca3BiTe4", "space_group": "I4/mmm", "property": "Bader charges", "method": {"name": "r²SCAN+rVV10, with Bader's analysis of the density", "program": "our DFT code", "known_error": "In our tests on over 100 crystals, our DFT code's and VASP's mean charges of an element differed by 0.01 e in the median, and by about 0.3 e at most, in perchlorates, where our DFT code's match a calculation with all the electrons."}, "notes": ["Sites are numbered by element in the order of the structure's list, and are given only where an element's atoms differ by 0.05 e or more.", "A Bader charge is not an oxidation state: in a salt it's usually smaller, and in an alloy it also counts how the atoms share the space.", "Our own script averages the atoms' charges, and gives any maximum of the density on a bond between two like atoms of a non-metal or metalloid to those atoms.", "Electrons between the atoms, as in an electride, count as an atom's unless the density has a maximum there.", "The values leave out spin–orbit coupling."], "structure": {"cell": {"a": 6.434, "c": 12.635}, "sites": [["Ca", "2a", 0, 0, 0], ["Ca", "4d", 0, 0.5, 0.25], ["Bi", "2b", 0, 0, 0.5], ["Te", "4c", 0, 0.5, 0], ["Te", "4e", 0, 0, 0.251]], "relaxed_in": "r²SCAN+rVV10", "starting_structure": "a calculated one from the Alexandria database"}, "values": {"mean_charges_e": {"Ca": 1.48, "Bi": 0.5, "Te": -1.24}, "charges_of_unlike_sites_e": {"Te1": -1.15, "Te2": -1.32}, "mean_basin_volumes_Å3": {"Ca": 15.1, "Bi": 29.5, "Te": 46.7}}, "ground_state": {"method": "r²SCAN+rVV10", "program": "our DFT code", "energy_above_hull_meV_per_atom": 84, "magnetic_order": "none"}, "run_times": {"this_property": ["Our DFT code, r²SCAN+rVV10 single point with Bader charges (8 atoms, 392 k-points): 25 s on 4 vCPUs (Intel Xeon)."]}}